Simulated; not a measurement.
{"property": "hyperfine couplings of a paramagnetic defect, as ESR and ENDOR would see them", "host": "wurtzite AlN", "formula": "AlN", "defect": "Co on a site of Al", "symbol": "Co_Al", "charge": -2, "spin_S": "1", "method": "Every coupling is calculated by DFT, and not measured, in the plane-wave PAW program VASP 6.6.1 (a patched build), with the tensors as in Szász, Hornos, Marsman and Gali (Phys. Rev. B 88, 075202). Each is under its method's name: the screened hybrid HSE06; DD-PBE0, an unscreened hybrid with a share of 1/ε∞ = 0.236 of exact exchange (with ε∞ from r²SCAN in our DFT code); the meta-GGA r²SCAN; or the GGA PBEsol. With less exact exchange a trapped carrier tends to spread further. The cell has 160 sites, on r²SCAN's lattice from our DFT code, with the Γ point alone, a cutoff of 400 eV and the PAW files Al_GW, Co_pv and N. The starting structure and the spin came from an earlier search over sites, shapes and spins, in r²SCAN and HSE06 in our DFT code. HSE06 relaxed it at that spin, aiming at forces under 0.05 eV/Å. Each method was then made self-consistent at that one structure and spin, from HSE06's orbitals. To show the one k-point's error, which is probably smaller in the hybrids, PBEsol was also run on a 2×2×2 Monkhorst–Pack mesh. The contact term includes VASP's perturbative term for the core's polarisation at Co and N, which VASP finds with a GGA's potential in every method. It leaves out the frozen core's polarisation at Al. No zero-field splitting is given, since this method can't give one for spins on heavier atoms or on separate anions. The calculation is scalar-relativistic, with no spin–orbit coupling, and so has no g shift and no orbital term. It has no vibrations either. Nuclear spins, moments and abundances are from EasySpin's table, after Stone (IAEA INDC(NDS)-0658 and 0650).", "lab_check": "For transition-metal guests' own nuclei, the method missed its check against 28 measured couplings: HSE06's median error in a coupling's size was 39%, with 8 within 30%. DD-PBE0's was 39%, r²SCAN's 51% and PBEsol's 48%. Even the 16 d³ and d⁵ ions of V to Fe, which have little orbital moment, were all too small in size in HSE06, by 30 to 57%. The 5 d⁷ and d⁸ ions of Co, Ni and Cu, whose orbital term is left out, were all too large, by 15 to 216%. For nuclei other than transition-metal guests' own, the method passed its check against 73 measured couplings of 45 centres: HSE06's median error in a coupling's size was 7%, with 65 within 30%. DD-PBE0's was 7%, r²SCAN's 10% and PBEsol's 19%. HSE06's median error in 16 measured quadrupole couplings' sizes was 8%, and 58 of 71 centres had the point group of their source's model. Signs weren't checked, and many of the measured values were read from abstracts or from others' tables. Another 8 measured centres have no finished calculation.", "known_error": "In tests in HSE06 on a few centres, the largest coupling of the atom with the most spin changed by up to 7% in a cell twice as large (5 centres, in SiC, AlN, Si₃N₄ and HfO₂), by up to 3% with a higher cutoff and finer grids (9 centres), and by under 1% when relaxed further (10). In the first two of those tests, weaker couplings changed by up to 11% and 6%. All of those were at the Γ point. For five more centres in smaller cells of InGaZnO₄, In₂O₃ and ZnO, three of them at a mean-value point, the higher cutoff and finer grids changed none by over 4%. In narrower gaps the spin reaches further, and the errors are larger: for Se⁺ in Si, in PBEsol, 512 sites on a mesh changed the nearest Si's coupling by about 20%, and a weaker one by over a factor of two. Each PAW file was tested on a few small radicals or free ions, against all-electron X2C in PySCF in the same functional, with the coupling's operator by our own code. Each isotope below has VASP's error in a for the worst test with s-like spin, and for the worst with pure p or d spin, whose a comes from polarisation alone, where there was such a test. Those errors are percentages of the all-electron HSE06 value, and a positive one lies on the side away from zero. With p or d spin, much of r²SCAN's and PBEsol's difference from HSE06 in a is this error in the core's treatment, so b and the atoms' spins compare the functionals more fairly. The field gradients weren't tested in that way. Quadrupole couplings of B, Zn, Ga, Ge and In may be somewhat off. Searching 47 defects again, with three times the random moves, found a state that was over 0.1 eV lower at 5 of their 154 stable charges (3%), all in oxides.", "definitions": "Couplings are for H = S·A·I, with the state's whole spin S, and include the sign of the isotope's magnetic moment. The isotropic part a is the contact term. The axial part b is half of the dipolar principal value of largest size, so an axial tensor has a + 2b along its axis and a − b across it. At g = 2, 28.0 MHz splits a line by 1 mT. Vzz is the electric field gradient's principal value of largest size, and η is |Vxx − Vyy|/|Vzz|. In the methods other than HSE06, b and Vzz are from the principal values whose axes lie nearest to HSE06's. An atom's spin is the net spin, in electrons, of all the space that is nearer to it than to any other atom, so a vacancy's is shared among its neighbours. The parts by angular momentum are those within its PAW sphere, which misses much of a diffuse orbital and can take in some of a neighbour's. Places are in Å from the defect's middle. They and the axes are in the Cartesian frame of the primitive cell below. A small v is a vacancy.", "notes": ["Spin lies in the d shell of Co. Except in high-spin d⁵ and octahedral d³, the missing orbital term can change its couplings by up to a factor of three, or even their sign.", "The quadrupole coupling of Al may be somewhat too small, through its PAW file."], "structure_in_HSE06": {"in_words": "One Co lies on a 4-fold site of Al, with 4 N at 2.06 to 2.14 Å.", "atoms_as_element_x_y_z_spin": ["Co 0.00 0.00 0.00 1.94", "N 0.04 1.93 -0.70 0.02", "N -1.69 -1.05 -0.71 0.00", "N 1.72 -1.03 -0.68 0.02", "N 0.04 -0.05 2.14 0.00"]}, "spin_on_all_atoms_by_element": {"HSE06": {"Al": -0.01, "Co": 1.94, "N": 0.06}, "DD-PBE0": {"Al": -0.01, "Co": 1.94, "N": 0.07}, "r²SCAN": {"Al": 0.0, "Co": 1.9, "N": 0.1}, "PBEsol": {"Al": 0.01, "Co": 1.83, "N": 0.16}, "PBEsol on the mesh": {"Al": 0.01, "Co": 1.83, "N": 0.16}}, "isotopes": {"⁵⁹Co": {"I": "7/2", "γ/2π_MHz/T": 10.077, "Q_barn": 0.42, "natural_abundance_percent": 100.0, "tests_on_radicals": {"with pure d spin": {"all_electron_a_in_HSE06_MHz": -307, "VASP's_error_percent": {"HSE06": 6, "r²SCAN": 34, "PBEsol": 7}}}}, "²⁷Al": {"I": "5/2", "γ/2π_MHz/T": 11.103, "Q_barn": 0.1466, "natural_abundance_percent": 100.0, "tests_on_radicals": {"with s-like spin": {"all_electron_a_in_HSE06_MHz": 640, "VASP's_error_percent": {"HSE06": -1, "r²SCAN": -5, "PBEsol": 0}}, "with pure p spin": {"all_electron_a_in_HSE06_MHz": -118, "VASP's_error_percent": {"HSE06": 4, "r²SCAN": 11, "PBEsol": -4}}, "VASP's_error_in_b_in_HSE06_percent": 0}}, "¹⁴N": {"I": "1", "γ/2π_MHz/T": 3.078, "Q_barn": 0.02044, "natural_abundance_percent": 99.632, "tests_on_radicals": {"with s-like spin": {"all_electron_a_in_HSE06_MHz": 127, "VASP's_error_percent": {"HSE06": 2, "r²SCAN": 13, "PBEsol": 5}}, "with pure p spin": {"all_electron_a_in_HSE06_MHz": 26.2, "VASP's_error_percent": {"HSE06": 6, "r²SCAN": 67, "PBEsol": 22}}, "VASP's_error_in_b_in_HSE06_percent": 3}}}, "about_the_shells": "No symmetry was imposed on the runs. The approximate point group has those of the crystal's operations that keep the nearby atoms within 0.07 Å (0.2 Å in a flexible network, if its bonds match), and the main spins and their couplings within 15%, in HSE06 or on a mesh if one was run. Spins and tensors are averaged over it, since the supercell and its k-point often have less symmetry than the defect. Where they split like nuclei by more than that, the group found is too low. A shell is the nuclei of one element that lie about as far from the defect's middle and whose principal values match within about 5% of the largest, by symmetry or by chance. Its values are their mean, and its place, neighbours and axis are those of one of them. Only the defect's own atoms, those with the most spin and the most strongly coupled are given, and none that lies nearly as close to the defect's image in the next cell. The values are for one frozen structure, whose spin can be gathered on fewer atoms than ESR finds. A real centre that hops or tunnels between like distortions shows their average, and one on another of the host's sites may differ.", "shells": [{"nucleus": "⁵⁹Co", "count": 1, "role": "the defect's own and the one with the most spin in HSE06", "place_Å": "0.00 0.00 0.00", "neighbours": "4 N at 2.06 to 2.14 Å", "spin_on_each_atom": {"HSE06": 1.943, "DD-PBE0": 1.938, "r²SCAN": 1.9, "PBEsol": 1.833, "PBEsol on the mesh": 1.834}, "spin_in_its_sphere_in_HSE06": {"s": 0.01, "p": 0.031, "d": 1.872}, "isotropic_a_MHz": {"HSE06": -131, "DD-PBE0": -132, "r²SCAN": -102, "PBEsol": -108, "PBEsol on the mesh": -108}, "core's_part_of_a_in_HSE06_MHz": -239, "axial_b_MHz": {"HSE06": -13.3, "DD-PBE0": -13.3, "r²SCAN": -8.76, "PBEsol": -13.3, "PBEsol on the mesh": -16.8}, "principal_values_in_HSE06_MHz": [-158, -129, -107], "quadrupole_coupling_eQVzz/h_MHz": {"HSE06": 33.5, "DD-PBE0": 33.5, "r²SCAN": 23.3, "PBEsol": 42.9, "PBEsol on the mesh": 44.1}, "η_in_HSE06": 0.32}, {"nucleus": "²⁷Al", "count": 1, "place_Å": "-1.51 2.62 -0.04", "from_the_nearest_atom_with_the_most_spin_Å": 3.02, "neighbours": "4 N at 1.81 to 1.92 Å", "spin_on_each_atom": {"HSE06": -0.008, "DD-PBE0": -0.008, "r²SCAN": -0.006, "PBEsol": -0.003, "PBEsol on the mesh": -0.006}, "spin_in_its_sphere_in_HSE06": {"s": 0.001, "p": -0.001, "d": -0.001}, "isotropic_a_MHz": {"HSE06": 4.01, "DD-PBE0": 4.06, "r²SCAN": 4.25, "PBEsol": 4.68, "PBEsol on the mesh": 4.36}, "axial_b_MHz": {"HSE06": 0.71, "DD-PBE0": 0.71, "r²SCAN": 0.69, "PBEsol": 0.65, "PBEsol on the mesh": 0.71}, "principal_values_in_HSE06_MHz": [5.42, 3.56, 3.05], "axis_of_b_in_HSE06": "0.72 -0.65 -0.24", "quadrupole_coupling_eQVzz/h_MHz": {"HSE06": -7.52, "DD-PBE0": -7.51, "r²SCAN": -7.15, "PBEsol": -7.07, "PBEsol on the mesh": -6.95}, "η_in_HSE06": 0.22}, {"nucleus": "²⁷Al", "count": 1, "place_Å": "1.58 -2.72 -0.05", "from_the_nearest_atom_with_the_most_spin_Å": 3.15, "neighbours": "4 N at 1.81 to 1.92 Å", "spin_on_each_atom": {"HSE06": -0.002, "DD-PBE0": -0.002, "r²SCAN": -0.001, "PBEsol": -0.004, "PBEsol on the mesh": -0.002}, "spin_in_its_sphere_in_HSE06": {"s": 0.001}, "isotropic_a_MHz": {"HSE06": 3.57, "DD-PBE0": 3.63, "r²SCAN": 3.83, "PBEsol": 3.11, "PBEsol on the mesh": 4.2}, "axial_b_MHz": {"HSE06": 0.65, "DD-PBE0": 0.65, "r²SCAN": 0.64, "PBEsol": 0.7, "PBEsol on the mesh": 0.67}, "principal_values_in_HSE06_MHz": [4.86, 3.02, 2.83], "axis_of_b_in_HSE06": "-0.28 0.94 -0.18", "quadrupole_coupling_eQVzz/h_MHz": {"HSE06": -7.19, "DD-PBE0": -7.19, "r²SCAN": -6.85, "PBEsol": -6.81, "PBEsol on the mesh": -6.8}, "η_in_HSE06": 0.2}, {"nucleus": "²⁷Al", "count": 1, "place_Å": "-1.51 -0.94 2.44", "from_the_nearest_atom_with_the_most_spin_Å": 3.01, "neighbours": "4 N at 1.81 to 1.94 Å", "spin_on_each_atom": {"HSE06": -0.004, "DD-PBE0": -0.004, "r²SCAN": -0.003, "PBEsol": -0.004, "PBEsol on the mesh": -0.004}, "isotropic_a_MHz": {"HSE06": 2.27, "DD-PBE0": 2.29, "r²SCAN": 2.14, "PBEsol": 2.43, "PBEsol on the mesh": 2.37}, "axial_b_MHz": {"HSE06": 0.82, "DD-PBE0": 0.81, "r²SCAN": 0.81, "PBEsol": 0.78, "PBEsol on the mesh": 0.79}, "principal_values_in_HSE06_MHz": [3.9, 1.51, 1.39], "axis_of_b_in_HSE06": "-0.57 -0.34 0.75", "quadrupole_coupling_eQVzz/h_MHz": {"HSE06": -8.13, "DD-PBE0": -8.13, "r²SCAN": -7.79, "PBEsol": -7.71, "PBEsol on the mesh": -7.61}, "η_in_HSE06": 0.6}, {"nucleus": "¹⁴N", "count": 1, "place_Å": "0.04 -0.05 2.14", "from_the_nearest_atom_with_the_most_spin_Å": 2.14, "neighbours": "3 Al at 1.81 Å and 1 Co at 2.14 Å", "spin_on_each_atom": {"HSE06": 0.002, "DD-PBE0": 0.002, "r²SCAN": 0.009, "PBEsol": 0.024, "PBEsol on the mesh": 0.024}, "spin_in_its_sphere_in_HSE06": {"s": 0.001}, "isotropic_a_MHz": {"HSE06": 2.35, "DD-PBE0": 2.36, "r²SCAN": 2.79, "PBEsol": 2.88, "PBEsol on the mesh": 2.99}, "core's_part_of_a_in_HSE06_MHz": 0.0, "axial_b_MHz": {"HSE06": 0.59, "DD-PBE0": 0.6, "r²SCAN": 0.71, "PBEsol": 0.97, "PBEsol on the mesh": 0.97}, "principal_values_in_HSE06_MHz": [3.54, 1.91, 1.61], "axis_of_b_in_HSE06": "0.08 -0.01 1.00", "quadrupole_coupling_eQVzz/h_MHz": {"HSE06": 0.39, "DD-PBE0": 0.4, "r²SCAN": 0.5, "PBEsol": 0.69, "PBEsol on the mesh": 0.67}, "η_in_HSE06": 0.17}, {"nucleus": "²⁷Al", "count": 1, "place_Å": "0.03 -0.05 -5.02", "from_the_nearest_atom_with_the_most_spin_Å": 5.02, "neighbours": "4 N at 1.88 to 1.89 Å", "spin_on_each_atom": {"HSE06": 0.002, "DD-PBE0": 0.002, "r²SCAN": 0.002, "PBEsol": 0.003, "PBEsol on the mesh": 0.003}, "spin_in_its_sphere_in_HSE06": {"s": 0.001, "p": 0.001}, "isotropic_a_MHz": {"HSE06": 2.83, "DD-PBE0": 2.88, "r²SCAN": 3.52, "PBEsol": 3.91, "PBEsol on the mesh": 3.98}, "axial_b_MHz": {"HSE06": 0.35, "DD-PBE0": 0.36, "r²SCAN": 0.39, "PBEsol": 0.41, "PBEsol on the mesh": 0.42}, "principal_values_in_HSE06_MHz": [3.54, 2.48, 2.47], "axis_of_b_in_HSE06": "0.01 -0.01 1.00", "quadrupole_coupling_eQVzz/h_MHz": {"HSE06": -0.41, "DD-PBE0": -0.41, "r²SCAN": -0.33, "PBEsol": -0.35, "PBEsol on the mesh": -0.38}}, {"nucleus": "¹⁴N", "count": 1, "place_Å": "-1.69 -1.05 -0.71", "from_the_nearest_atom_with_the_most_spin_Å": 2.11, "neighbours": "3 Al at 1.81 to 1.82 Å and 1 Co at 2.11 Å", "spin_on_each_atom": {"HSE06": 0.004, "DD-PBE0": 0.005, "r²SCAN": 0.012, "PBEsol": 0.028, "PBEsol on the mesh": 0.027}, "spin_in_its_sphere_in_HSE06": {"s": 0.001, "p": 0.001}, "isotropic_a_MHz": {"HSE06": 1.7, "DD-PBE0": 1.71, "r²SCAN": 2.15, "PBEsol": 2.24, "PBEsol on the mesh": 2.43}, "core's_part_of_a_in_HSE06_MHz": -0.03, "axial_b_MHz": {"HSE06": 0.62, "DD-PBE0": 0.63, "r²SCAN": 0.76, "PBEsol": 1.03, "PBEsol on the mesh": 1.0}, "principal_values_in_HSE06_MHz": [2.95, 1.34, 0.81], "axis_of_b_in_HSE06": "0.73 0.46 0.50", "quadrupole_coupling_eQVzz/h_MHz": {"HSE06": -0.36, "DD-PBE0": -0.37, "r²SCAN": -0.42, "PBEsol": -0.52, "PBEsol on the mesh": -0.53}, "η_in_HSE06": 0.94}, {"nucleus": "¹⁴N", "count": 1, "place_Å": "0.03 -0.05 -3.14", "from_the_nearest_atom_with_the_most_spin_Å": 3.14, "neighbours": "4 Al at 1.88 to 1.90 Å", "spin_on_each_atom": {"HSE06": 0.011, "DD-PBE0": 0.012, "r²SCAN": 0.013, "PBEsol": 0.015, "PBEsol on the mesh": 0.015}, "spin_in_its_sphere_in_HSE06": {"s": 0.001, "p": 0.006}, "isotropic_a_MHz": {"HSE06": 2.01, "DD-PBE0": 2.04, "r²SCAN": 2.49, "PBEsol": 2.5, "PBEsol on the mesh": 2.49}, "core's_part_of_a_in_HSE06_MHz": -0.19, "axial_b_MHz": {"HSE06": 0.39, "DD-PBE0": 0.39, "r²SCAN": 0.42, "PBEsol": 0.43, "PBEsol on the mesh": 0.43}, "principal_values_in_HSE06_MHz": [2.79, 1.63, 1.62], "axis_of_b_in_HSE06": "0.00 0.03 1.00", "quadrupole_coupling_eQVzz/h_MHz": {"HSE06": -0.07, "DD-PBE0": -0.07, "r²SCAN": -0.07, "PBEsol": -0.06, "PBEsol on the mesh": -0.08}}], "agreement_between_methods": {"about": "Each is against HSE06. The overlap is 1 − Σ|s − s′|/Σ(|s| + |s′|) over all atoms, and is 1 where their spins are the same. The counts and the mean are over the shells above that have a principal value of 5 MHz or more in HSE06, and the mean is of the changes' sizes, in the principal value whose axis lies nearest to that of HSE06's largest. DD-PBE0 has nearly HSE06's share of exact exchange in this host, so their agreement is little test.", "DD-PBE0": {"overlap_of_the_atoms'_spins": 1.0, "shells_with_the_same_sign_of_a": "2 of 2", "same_strongest_shell": true, "mean_change_in_the_largest_principal_value_percent": 1}, "r²SCAN": {"overlap_of_the_atoms'_spins": 0.98, "shells_with_the_same_sign_of_a": "2 of 2", "same_strongest_shell": true, "mean_change_in_the_largest_principal_value_percent": 14}, "PBEsol": {"overlap_of_the_atoms'_spins": 0.94, "shells_with_the_same_sign_of_a": "2 of 2", "same_strongest_shell": true, "mean_change_in_the_largest_principal_value_percent": 12}}, "host_crystal": {"space_group": "P6_3mc", "primitive_cell_Å": ["3.1071 0.0000 0.0000", "-1.5536 2.6908 0.0000", "0.0000 0.0000 4.9789"], "supercell_matrix": [[-4, 0, 0], [1, -2, 2], [2, 5, 0]], "nearest_image_Å": 12.4}, "run_times": ["a rough start in PBEsol or PBEsol+U, an HSE06 relaxation, and the couplings in HSE06 and then in the three other methods, and in PBEsol on a mesh, in VASP (160 atoms): 5,703 s on 16 vCPUs (AMD EPYC)."]}